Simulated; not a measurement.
{"formula": "LuCuW2O8", "space_group": "P2/c", "property": "dielectric response", "method": {"name": "r²SCAN perturbation theory, at 0 K", "program": "dft", "known_error": "In our tests against measurements, in r²SCAN, electronic permittivities over 5, in transition metals' compounds, were typically 16% too high (12 crystals), and static ones under 20 in those compounds were 13% off (10, mostly measured at room temperature)."}, "notes": ["In our tests on crystals that have gaps under 1.5 eV and no Pb or Bi, the electronic permittivity was up to 40% off.", "Our six compounds of Cu had electronic permittivities 15 to 38% too high.", "The indices and the reflectance, at normal incidence, hold well below the gap and above the vibrations, and the polarisability is by Clausius and Mossotti's relation. A single permittivity is a mean over directions, and the single index and the reflectance follow from the mean electronic permittivity. The principal indices are listed lowest first, and the birefringence is their spread.", "Tensors have x along a and y in the plane of a and b, and a Born tensor is that of the atom at its site's listed position, with a row for each direction of the field. An element's sites are numbered in the structure's order.", "The listed frequencies are harmonic, at Γ and transverse, with each degenerate set given once. Stability away from Γ wasn't calculated.", "The values leave out spin–orbit coupling.", "The remaining notes are on the crystal's structure and ground state.", "r²SCAN binds monovalent Cu in oxides too weakly against divalent Cu and the metal, by about 0.1 eV for each Cu atom in our test against measurement. So it makes Cu₂O unstable against CuO and Cu, though the real one is stable.", "r²SCAN puts Cu's and Ag's filled d levels too high, so such a compound's gap is typically 0.8 to 1.5 eV too narrow, and can close."], "caution": "Some of these results are doubtful; see the notes after them.", "values": {"static_permittivity": 17.9, "electronic_permittivity": 6.41, "ionic_permittivity": 11.4, "refractive_index": 2.53, "principal_refractive_indices": [2.303, 2.573, 2.705], "birefringence": 0.402, "reflectance_below_the_gap": 0.188, "electronic_polarisability_Å3_per_formula_unit": 22.0, "static_permittivity_tensor": [[17.8, 0, -1.0], [0, 17.0, 0], [-1.0, 0, 18.8]], "electronic_permittivity_tensor": [[7.08, 0, -0.33], [0, 5.3, 0], [-0.33, 0, 6.86]], "born_charges_e": [{"site": "Lu", "mean": 4.65, "tensor": [[3.99, 0, -0.31], [0, 4.38, 0], [-0.42, 0, 5.59]]}, {"site": "Cu", "mean": 0.83, "tensor": [[0.61, 0, 0.17], [0, 1.01, 0], [0.35, 0, 0.87]]}, {"site": "W", "mean": 5.99, "tensor": [[6.92, -0.3, -0.49], [-0.3, 5.6, 0.04], [0.04, -0.25, 5.45]]}, {"site": "O1", "mean": -2.05, "tensor": [[-2.9, -1.31, -0.5], [-0.99, -1.69, 0.04], [-0.2, 0.09, -1.55]]}, {"site": "O2", "mean": -2.29, "tensor": [[-1.93, -0.51, 1.36], [-0.49, -1.93, 1.09], [1.39, 1.28, -2.99]]}, {"site": "O3", "mean": -1.89, "tensor": [[-1.35, 0.75, 0.66], [0.37, -2.37, -1.2], [0.12, -1.44, -1.93]]}, {"site": "O4", "mean": -2.51, "tensor": [[-3.04, 0.68, -0.96], [0.7, -2.29, -0.49], [-1.31, -0.5, -2.21]]}], "infrared_active_frequencies_cm-1": [43, 58, 78, 111, 126, 128, 139, 146, 153, 230, 233, 259, 273, 275, 276, 295, 314, 343, 348, 391, 395, 432, 452, 466, 509, 552, 587, 686, 687, 752, 838, 839, 881], "permittivity_that_each_adds": [0.83, 1.18, 0.62, 0.69, 0.33, 0.23, 0.29, 0.42, 0.62, 0.78, 0.12, 0.27, 0.38, 0.16, 1.19, 0.0, 0.04, 0.46, 0.1, 0.09, 0.06, 0.07, 0.06, 0.22, 0.29, 0.9, 0.03, 0.09, 0.28, 0.57, 0.04, 0.02, 0.0], "other_optical_frequencies_cm-1": [70, 70, 85, 101, 114, 116, 140, 142, 163, 164, 171, 176, 216, 232, 241, 254, 283, 287, 316, 336, 366, 374, 400, 419, 479, 480, 542, 544, 673, 678, 688, 712, 754, 764, 821, 874], "highest_polar_longitudinal_frequency_cm-1": 884}, "structure": {"cell": {"a": 4.976, "b": 5.868, "c": 10.822, "beta": 114.97}, "sites": [["Lu", "2e", 0, 0.1796, 0.25], ["Cu", "2f", 0.5, 0.7891, 0.25], ["W", "4g", 0.2358, 0.3228, 0.986], ["O", "4g", 0.1569, 0.4081, 0.6125], ["O", "4g", 0.2179, 0.135, 0.1132], ["O", "4g", 0.2714, 0.1303, 0.8645], ["O", "4g", 0.3413, 0.3891, 0.4031]], "relaxed_in": "r²SCAN", "starting_structure": "a measured one from the Crystallography Open Database"}, "ground_state": {"method": "r²SCAN", "program": "dft", "energy_above_hull_meV_per_atom": 5, "magnetic_order": "none"}, "notes_on_the_results": {"notes": ["The k-mesh may be coarse for the vibrations. It wasn't refined further, since a small error in their forces would change the static permittivity by under 4%.", "The least direct gap is only 1.25 eV in r²SCAN, whose gaps are usually too narrow, so the electronic permittivity and the figures that grow with it may be too large. In our tests r²SCAN's ε∞ was 7% above measurement in GaAs, but 29% in Cu₂O, whose band edge has d states.", "Of the 11.4 that the ions add to the mean permittivity, 1.19 comes from the vibration at 276 cm⁻¹ (kinetic energy 90% O) and 1.18 from that at 58 cm⁻¹ (63% W, 21% O and 15% Lu). The lowest vibration that adds 0.1 or more is at 43 cm⁻¹ (52% W and 29% O), and adds 0.83. The polar vibrations' mean frequency, weighted by what each adds and taken over inverse squares, is 102 cm⁻¹.", "The lowest optical vibration's kinetic energy is 52% W and 29% O, and the highest one's 91% O.", "The structure's symmetry forbids piezoelectricity."]}, "run_times": {"this_property": ["r²SCAN DFPT Γ-point phonons, permittivity and Born charges with their ground state (24 atoms, 80 k-points, further k-points of its own for the field's response): 3.9 min on 16 vCPUs (Intel Xeon)."]}}